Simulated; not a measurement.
{"formula": "AuBi2", "space_group": "Fm-3m", "property": "orbital make-up of the electronic states", "method": {"name": "r²SCAN+rVV10, with Löwdin's projections of the states", "program": "our DFT code", "known_error": "In our tests on 61 crystals, our DFT code and VASP agreed within 0.05 eV on a centre and 1 point on a share nine times in ten, but another choice of orbitals often changes a share by 10 to 60% of itself, and typically moves a centre by 0.1 eV, or by 0.3 for an early metal's d and 0.7 for a metal's p."}, "notes": ["Our DFT code projects the states on free atoms' orbitals, made orthogonal by Löwdin's method, and our own script averages over energy, so counts and shares are approximate.", "A shell's centre is the mean energy of the middle 80% of its filled states, over all its element's atoms, and its marks are the means around their 10% and 90% points. Its count includes its share of the bonds, so a formally empty shell has one too.", "Energies are from the Fermi level, and states are counted down to −12 eV, or −17 for Bi 6s and Bi 6p. A shell may have gaps between its marks, so its centre is a mean and needn't be a level. Weight in a distant band can pull a mark far out, and the centre too.", "Densities of states are of both spins, and are converged to about 5%, except beside narrow peaks and in dips. Those at the Fermi level are averaged over about 0.1 eV, so beside a steep edge they take in its tail.", "The rest of the states lies in shells that aren't named, such as most elements' outer s, or in no orbital, as between the atoms. Most metals' empty p shells aren't projected on, so their neighbours' counts and shares take in part of that weight.", "These states are calculated without spin–orbit coupling, which would split Au 5d and Bi 6p."], "structure": {"cell": {"a": 6.987}, "sites": [["Au", "4a", 0, 0, 0], ["Bi", "8c", 0.25, 0.25, 0.25]], "relaxed_in": "r²SCAN+rVV10", "starting_structure": "a calculated one from the Alexandria database"}, "values": {"filled_shells": {"Au 5d": {"electrons_per_atom": 9.6, "centre_eV": -5.09, "lower_mark_eV": -5.8, "upper_mark_eV": -3.8}, "Bi 6s": {"electrons_per_atom": 2.0, "centre_eV": -11.06, "lower_mark_eV": -12.7, "upper_mark_eV": -4.6}, "Bi 6p": {"electrons_per_atom": 3.2, "centre_eV": -3.32, "lower_mark_eV": -7.0, "upper_mark_eV": -0.8}}, "states_at_the_fermi_level_per_eV_per_atom": 0.27, "mean_states_per_eV_per_atom_in_ranges_from_the_fermi_level": {"−1.5 to 0 eV": 0.39, "−0.3 to 0 eV": 0.3, "0 to 0.3 eV": 0.24, "0 to 1.5 eV": 0.48}, "shares_at_the_fermi_level_percent": {"Bi 6p": 76, "Au 5d": 10, "Bi 6s": 6, "the rest": 8}, "states_at_the_fermi_level_per_eV_per_atom_of_its_element": {"Au 5d": 0.083, "Bi 6s": 0.024, "Bi 6p": 0.31}}, "ground_state": {"method": "r²SCAN+rVV10", "program": "our DFT code", "energy_above_hull_meV_per_atom": 34, "magnetic_order": "none"}, "notes_on_the_results": {"notes": ["Within 1.5 eV of the Fermi level the density of states, per eV and atom and averaged over about 0.1 eV, is highest (0.74) at +1.25 eV. Within 1.5 eV of the Fermi level it is lowest (0.23) at +0.20 eV.", "The remaining notes are on the crystal's structure and ground state.", "Another structure of this formula, one built by analogy with a form of AuSb₂, in space group Pa-3, lies 34 meV per atom below the crystal."]}, "run_times": {"this_property": ["Our DFT code, r²SCAN+rVV10 single point with density of states (3 atoms, 9×9×9 k-mesh, 16×16×16 k-mesh for the density of states): 12 s on 4 vCPUs (AMD EPYC)."]}}